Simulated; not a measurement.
{"series": "Loss of OMe from M(SiH3)(OMe)3 as a radical, in the gas", "what_changes": "the central atom, M", "about": "These values are gathered from the members' own records, and the series may have further members that aren't given here. A pair of members is compared in the methods that have both. The methods disagree on it if two put it in opposite orders, each by more than any stated margin, and it's otherwise too close to tell if one is within that margin. Signs are counted likewise. A percentage is null where the mean size is within the margin. Agreement between methods doesn't show that they're right.", "quantities": [{"quantity": "the reaction's enthalpy at 298 K, in kJ/mol", "methods_and_checks": [{"for": ["Ti(SiH3)(OMe)3", "Zr(SiH3)(OMe)3", "Hf(SiH3)(OMe)3"], "about": "Single points, in Gaussian bases, on PBE0-D3(BJ) structures, with shared vibrational and spin–orbit terms. CCSD(T) is in a triple-zeta basis, with MP2's correction to quadruple zeta. A member may never have been made. The check that follows covers only the members that are marked as within it. On 30 measured transition metals' bond enthalpies (nearly all to F, Cl or methyl, and none of them to Zr or Hf), ωB97M-V is off by a mean of 18 kJ/mol (4.8%), and passes the marks that were set beforehand."}, {"for": ["Si(SiH3)(OMe)3"], "about": "Single points, in Gaussian bases, on PBE0-D3(BJ) structures, with shared vibrational and spin–orbit terms. CCSD(T) is in a triple-zeta basis, with MP2's correction to quadruple zeta. A member may never have been made. The check that follows covers only the members that are marked as within it. On 36 measured main-group bond enthalpies (nearly all to H, halogens or alkyls, and none of them to Ga or In), ωB97M-V is off by a mean of 10 kJ/mol (3.1%), and passes the marks that were set beforehand."}], "members": [{"member": "Ti(SiH3)(OMe)3", "note": "ωB97M-V's reaction energy is 35 kJ/mol below CCSD(T)'s 457 (both electronic), so the main value is unsure.", "ωB97M-V": 406.5, "PBE0-D3(BJ)": 406.7, "r²SCAN-D4": 428.9, "ωB97M(2)": 433.4, "CCSD(T)": 441.9}, {"member": "Zr(SiH3)(OMe)3", "ωB97M-V": 493.6, "PBE0-D3(BJ)": 478.9, "r²SCAN-D4": 476.2, "ωB97M(2)": 502.2, "CCSD(T)": 505.7}, {"member": "Hf(SiH3)(OMe)3", "ωB97M-V": 516.6, "PBE0-D3(BJ)": 499.6, "r²SCAN-D4": 497.8, "ωB97M(2)": 525.6, "CCSD(T)": 534.1}, {"member": "Si(SiH3)(OMe)3", "ωB97M-V": 490.1, "PBE0-D3(BJ)": 460.3, "r²SCAN-D4": 456.4, "ωB97M(2)": 494.2, "CCSD(T)": 498.8}], "agreement": {"margin": 4.0, "all methods": {"on_each_member's_sign": {"agree": 4, "disagree": 0}, "on_each_pair's_order": {"agree": 5, "disagree": 0, "too_close_to_tell": 1}}, "PBE0-D3(BJ) against ωB97M-V": {"on_each_member's_sign": {"agree": 4, "disagree": 0}, "on_each_pair's_order": {"agree": 5, "disagree": 0, "too_close_to_tell": 1}, "mean_difference": -15.3, "mean_absolute_difference_as_percent_of_the_mean_size": 3.2, "mean_absolute_difference_in_changes_between_members_as_percent_of_their_mean_size": 27.7}, "r²SCAN-D4 against ωB97M-V": {"on_each_member's_sign": {"agree": 4, "disagree": 0}, "on_each_pair's_order": {"agree": 5, "disagree": 0, "too_close_to_tell": 1}, "mean_difference": -11.9, "mean_absolute_difference_as_percent_of_the_mean_size": 4.8, "mean_absolute_difference_in_changes_between_members_as_percent_of_their_mean_size": 50.8}, "ωB97M(2) against ωB97M-V": {"on_each_member's_sign": {"agree": 4, "disagree": 0}, "on_each_pair's_order": {"agree": 5, "disagree": 0, "too_close_to_tell": 1}, "mean_difference": 12.1, "mean_absolute_difference_as_percent_of_the_mean_size": 2.5, "mean_absolute_difference_in_changes_between_members_as_percent_of_their_mean_size": 20.6}, "CCSD(T) against ωB97M-V": {"on_each_member's_sign": {"agree": 4, "disagree": 0}, "on_each_pair's_order": {"agree": 5, "disagree": 0, "too_close_to_tell": 1}, "mean_difference": 18.4, "mean_absolute_difference_as_percent_of_the_mean_size": 3.9, "mean_absolute_difference_in_changes_between_members_as_percent_of_their_mean_size": 25.6}}}, {"quantity": "the length of the bond that breaks, in Å", "methods_and_checks": ["Relaxed in PBE0-D3(BJ), in the DFT code. On 33 measured gas-phase bond lengths, PBE0-D3(BJ) is off by a mean of 0.009 Å (0.5%), and passes the marks that were set beforehand."], "members": [{"member": "Ti(SiH3)(OMe)3", "PBE0-D3(BJ)": 1.765}, {"member": "Zr(SiH3)(OMe)3", "PBE0-D3(BJ)": 1.909}, {"member": "Hf(SiH3)(OMe)3", "PBE0-D3(BJ)": 1.901}, {"member": "Si(SiH3)(OMe)3", "PBE0-D3(BJ)": 1.641}]}]}